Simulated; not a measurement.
{"formula": "MnNiRh2", "space_group": "P4/mmm", "property": "magnetic moments under pressure", "method": {"name": "r²SCAN, from cells of slightly less and more volume with the shape and atoms relaxed, at 0 K", "program": "dft", "known_error": "In our tests of r²SCAN on three strongly magnetic metals, the net moment's fall with pressure was within 12% of the measured one in two of them, but three times too small in YFe₂, and in 29 crystals whose d ln m/d ln V was 1 or more, another meta-GGA found no magnetic order in half, and typically differed by a factor of two in the rest."}, "notes": ["The remaining notes are on the crystal's structure and ground state.", "r²SCAN can give a metal moments that are too large, or that the real one lacks, and can choose the wrong order."], "caution": "The crystal's structure or ground state is in some doubt; see the notes after the results.", "structure": {"cell": {"a": 3.807, "c": 3.559}, "sites": [["Mn", "1a", 0, 0, 0], ["Ni", "1c", 0.5, 0.5, 0], ["Rh", "2e", 0, 0.5, 0.5]], "relaxed_in": "r²SCAN", "starting_structure": "a calculated one from the Alexandria database"}, "values": {"log_moment_slope_with_log_volume": 0.71, "hydrostatic_bulk_modulus_GPa": 209}, "ground_state": {"method": "r²SCAN", "program": "dft", "energy_above_hull_meV_per_atom": 41, "magnetic_order": "antiferromagnetic"}, "notes_on_the_results": {"notes": ["With 2% less and more volume (steps of 0.02 in ln V), and the shape and atoms relaxed, in the same magnetic order, the pressure changes by +4.38 and −3.96 GPa, which is a bulk modulus of 209 GPa. Each 1% of volume changes a by 0.32% and c by 0.35%.", "The integral of the spin density's size, which is 1.08 μB per atom, changes by −1.44% when squeezed and by +1.41% when stretched, so d ln m/d ln V is 0.71.", "The remaining notes are on the crystal's structure and ground state.", "In its magnetic order, a distortion strains the crystal by up to 0.3%, which is averaged out in the structure that is given."]}, "run_times": {"this_property": ["r²SCAN relaxation in a fixed cell, 6 runs (8 atoms, 880 k-points, spin-polarised, 1 step): 12 to 19 s each on 16 vCPUs (AMD EPYC), summing to 96 s."]}}